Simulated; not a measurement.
{"material": "La2Rh7", "space_group": "R-3m (166)", "method": "Plane-wave PAW DFT in our DFT code, on a perfect, fully ordered crystal, which may really be disordered, or stable only at another pressure or temperature. The main method, r²SCAN, relaxed it at 0 K within its space group, and searched its primitive cell for a lower electronic or magnetic state. Its Fermi surface is in r²SCAN, PBEsol, LAK (the meta-GGA of Lebeda, Aschebrock and Kümmel), HSE06 and r²SCAN with spin–orbit coupling, all from that structure and any moments, with no further search. Spin–orbit coupling is left out unless it's named. The interpolated bands were cut into sheets at a row of energies, for a thermal mean at 295 K, and Chambers's formula was summed over the electrons' semiclassical orbits on them, without magnetic breakdown. Except in any section on phonons, the scattering isn't calculated. Every state is assumed to have either the same mean free path λ or the same relaxation time, whose size then cancels from the weak-field Hall coefficient. In r²SCAN, PBEsol, LAK, HSE06 and r²SCAN with spin–orbit coupling the sheets are the program's coarser ones, since the run with the usual ones failed. The Hall tensors for assumed scattering in r²SCAN, PBEsol, LAK, HSE06 and r²SCAN with spin–orbit coupling, at 295 K, and any bands' parts of them, come instead from further runs, in which our own code summed the weak-field limit of Chambers's formula over the sheets' triangles, with no orbits. Those sheets were cut at the usual accuracy.", "definitions": "The Hall tensor R is that of E = (R B) × J, and is negative for electrons. Its mean is a third of its trace. The Hall density is 1/|eR|, from that mean, and counts the carriers only for a single round pocket. ρλ is the resistivity times an equal path, and its mean is that of the mean conductivity. The Hall mobility is the size of the mean R over the mean resistivity, so in an anisotropic metal it mixes directions. It's left out where the anisotropy is extreme, or puts it above the mobility for every choice of axes. The ballistic conductance is per area of the named plane. x lies along a, y in the plane of a and b, and z at right angles to both.", "tests": "Our tests, as shares of a Hall tensor's largest component (or of 0.5e-10 m³/C, if that is more), for assumed scattering: in the main method, finer meshes and sheets moved about 4,000 metals' tensors at 0 K by a median 0.3%, about one in 100 by over 10%, and the worst by 56%. Our own sum over the triangles stands in for the orbits where the usual sheets failed, where ρλ differs over tenfold between directions, or where the tensors at 0 and 295 K lie very far apart. In PBEsol, VASP with BoltzTraP2 repeated 131 cells of up to 8 atoms within a median 2.5% for equal paths and 5% for equal times, though a tenth were over about 20% off, and the worst 73%. The finer settings moved the mean transverse magnetoresistance at 100 T nm by a median 0.3% of itself and up to 20%, where it's over 0.001%. HSE06's k-mesh is twice as coarse as the others', and neither it nor the phonons' meshes were tested.", "lab_check": "Our Hall coefficients missed their lab check, which was fixed beforehand for equal paths. In 15 nonmagnetic compounds at room temperature, two of them silicides and none an aluminide, the main method's differed from the measured ones by a median 59%, with one sign wrong, and 5 of 14 elements' signs were wrong too. For equal times the compounds' differed by 57%, with no sign wrong. With the phonons' own scattering they differed by 39%, with no sign wrong, in the 14 that gave a value. Most of the measurements are of films or were read off figures, and three doubtful ones were left out. Other studies of three of our worst misses, which we looked for only afterwards, differ from those used by up to tenfold and lie nearer to ours, so these figures may overstate our errors up to twofold.", "series": ["The La–Rh system: Hall coefficients"], "doubts": ["Some of these results are doubtful; see the notes after them."], "with_the_phonons'_scattering": "Its phonons weren't calculated, so its stability is unchecked too.", "Hall_coefficient_at_295_K_for_assumed_scattering_1e-10_m3_C": {"r²SCAN": {"equal_mean_free_paths": {"field along a": 0.235, "field along c": 2.04, "mean": 0.836}, "equal_relaxation_times": {"field along a": 0.245, "field along c": 1.7, "mean": 0.729}}, "PBEsol": {"equal_mean_free_paths": {"field along a": 0.36, "field along c": 1.88, "mean": 0.868}, "equal_relaxation_times": {"field along a": 0.803, "field along c": 1.96, "mean": 1.19}}, "LAK": {"equal_mean_free_paths": {"field along a": 0.256, "field along c": 2.0, "mean": 0.839}, "equal_relaxation_times": {"field along a": -0.201, "field along c": 1.63, "mean": 0.411}}, "HSE06": {"equal_mean_free_paths": {"field along a": 0.632, "field along c": 2.44, "mean": 1.24}, "equal_relaxation_times": {"field along a": -0.722, "field along c": 1.46, "mean": 0.005}}, "r²SCAN with spin–orbit coupling": {"equal_mean_free_paths": {"field along a": 0.817, "field along c": 1.86, "mean": 1.16}, "equal_relaxation_times": {"field along a": 0.902, "field along c": 1.96, "mean": 1.26}}}, "its_mean_for_equal_paths": {"sign": "All 5 methods with a value have it positive, though they share that assumption.", "range_across_methods_1e-10_m3_C": 0.404, "as_percent_of_their_mean_size": 41.0}, "from_that_mean": {"r²SCAN": {"sign": "as of holes", "Hall_density_1e22_per_cm3": 7.47, "Hall_density_per_atom": 1.33, "Hall_mobility_for_each_nm_of_path_cm2_V_s": 0.619}, "PBEsol": {"sign": "as of holes", "Hall_density_1e22_per_cm3": 7.19, "Hall_density_per_atom": 1.28, "Hall_mobility_for_each_nm_of_path_cm2_V_s": 0.632}, "LAK": {"sign": "as of holes", "Hall_density_1e22_per_cm3": 7.44, "Hall_density_per_atom": 1.33, "Hall_mobility_for_each_nm_of_path_cm2_V_s": 0.632}, "HSE06": {"sign": "as of holes", "Hall_density_1e22_per_cm3": 5.05, "Hall_density_per_atom": 0.901, "Hall_mobility_for_each_nm_of_path_cm2_V_s": 0.95}, "r²SCAN with spin–orbit coupling": {"sign": "as of holes", "Hall_density_1e22_per_cm3": 5.36, "Hall_density_per_atom": 0.955, "Hall_mobility_for_each_nm_of_path_cm2_V_s": 0.795}}, "by_band_in_r²SCAN_for_equal_paths": {"about": "The bands near the Fermi level, upwards in energy, but for those with next to no part. Two that a screw axis sticks together on a face of the zone count as one.", "bands": [{"percent_of_the_conductivity": 0.3, "part_of_the_mean_Hall_coefficient_1e-10_m3_C": 0.087}, {"percent_of_the_conductivity": 8.0, "part_of_the_mean_Hall_coefficient_1e-10_m3_C": 1.23}, {"percent_of_the_conductivity": 14.9, "part_of_the_mean_Hall_coefficient_1e-10_m3_C": 0.07}, {"percent_of_the_conductivity": 12.1, "part_of_the_mean_Hall_coefficient_1e-10_m3_C": 0.005}, {"percent_of_the_conductivity": 16.4, "part_of_the_mean_Hall_coefficient_1e-10_m3_C": 0.697}, {"percent_of_the_conductivity": 20.9, "part_of_the_mean_Hall_coefficient_1e-10_m3_C": 0.465}, {"percent_of_the_conductivity": 22.0, "part_of_the_mean_Hall_coefficient_1e-10_m3_C": -0.36}, {"percent_of_the_conductivity": 5.2, "part_of_the_mean_Hall_coefficient_1e-10_m3_C": -1.3}, {"percent_of_the_conductivity": 0.1, "part_of_the_mean_Hall_coefficient_1e-10_m3_C": -0.058}]}, "magnetoresistance": {"about": "The rise of the resistivity in a field, in % and to no finer than 0.001, for equal paths. It depends only on the field times the path. A mean is over fields and currents along x, y and z. These values have no lab check.", "transverse_mean": {"r²SCAN": {"100 T nm": 5.8, "1000 T nm": 90.0}, "PBEsol": {"100 T nm": 5.6, "1000 T nm": 93.0}, "LAK": {"100 T nm": 5.9, "1000 T nm": 87.0}, "HSE06": {"100 T nm": 6.0, "1000 T nm": 87.0}, "r²SCAN with spin–orbit coupling": {"100 T nm": 4.3, "1000 T nm": 80.0}}, "longitudinal_mean": {"r²SCAN": {"100 T nm": 2.9, "1000 T nm": 32.0}, "PBEsol": {"100 T nm": 2.8, "1000 T nm": 32.0}, "LAK": {"100 T nm": 3.1, "1000 T nm": 34.0}, "HSE06": {"100 T nm": 2.7, "1000 T nm": 31.0}, "r²SCAN with spin–orbit coupling": {"100 T nm": 2.1, "1000 T nm": 30.0}}, "in_r²SCAN_at_100_T_nm": {"field along x": {"current along x": 2.0, "current along y": 3.4, "current along z": 9.8}, "field along y": {"current along x": 3.4, "current along y": 2.1, "current along z": 9.8}, "field along z": {"current along x": 4.1, "current along y": 4.2, "current along z": 4.5}}}, "Fermi_surface": {"r²SCAN": {"rho_lambda_1e-16_ohm_m2": {"along a": 11.2, "along c": 22.7, "mean": 13.5}, "mean_speed_1e5_m_s": 3.25, "ballistic_conductance_1e15_S_m2": {"(0001)": 0.379, "(10-10)": 0.611, "(11-20)": 0.626, "(10-11)": 0.609}}, "PBEsol": {"rho_lambda_1e-16_ohm_m2": {"along a": 11.5, "along c": 22.8, "mean": 13.7}, "mean_speed_1e5_m_s": 2.85, "ballistic_conductance_1e15_S_m2": {"(0001)": 0.381, "(10-10)": 0.6, "(11-20)": 0.615, "(10-11)": 0.598}}, "LAK": {"rho_lambda_1e-16_ohm_m2": {"along a": 11.1, "along c": 22.0, "mean": 13.3}, "mean_speed_1e5_m_s": 3.46, "ballistic_conductance_1e15_S_m2": {"(0001)": 0.385, "(10-10)": 0.62, "(11-20)": 0.636, "(10-11)": 0.618}}, "HSE06": {"rho_lambda_1e-16_ohm_m2": {"along a": 10.8, "along c": 21.8, "mean": 13.0}, "mean_speed_1e5_m_s": 4.74, "ballistic_conductance_1e15_S_m2": {"(0001)": 0.382, "(10-10)": 0.631, "(11-20)": 0.65, "(10-11)": 0.628}}, "r²SCAN with spin–orbit coupling": {"rho_lambda_1e-16_ohm_m2": {"along a": 12.0, "along c": 25.9, "mean": 14.6}, "mean_speed_1e5_m_s": 3.02, "ballistic_conductance_1e15_S_m2": {"(0001)": 0.343, "(10-10)": 0.569, "(11-20)": 0.583, "(10-11)": 0.566}}}, "at_0_K": {"Hall_coefficient_1e-10_m3_C": {"r²SCAN": {"equal_mean_free_paths": {"field along a": 2.19, "field along c": 4.32, "mean": 2.9}, "equal_relaxation_times": {"field along a": 0.744, "field along c": 2.06, "mean": 1.18}}}, "largest_change_of_a_component_with_finer_meshes_and_sheets_in_r²SCAN": {"equal_mean_free_paths": {"1e-10_m3_C": 0.01, "percent_of_the_largest_component": 0.2}, "equal_relaxation_times": {"1e-10_m3_C": 0.005, "percent_of_the_largest_component": 0.2}}}, "copper_calculated_likewise": {"Hall_coefficient_at_295_K_1e-10_m3_C": {"with_the_phonons'_scattering": {"r²SCAN": -0.399, "PBEsol": -0.389, "RPBE": -0.477}, "equal_mean_free_paths": {"r²SCAN": -0.357, "PBEsol": -0.358, "LAK": -0.35, "HSE06": -0.375}, "equal_relaxation_times": {"r²SCAN": -0.452, "PBEsol": -0.453, "LAK": -0.444, "HSE06": -0.472}}, "transverse_magnetoresistance_at_100_T_nm_percent": {"r²SCAN": 0.027, "PBEsol": 0.027, "LAK": 0.027, "HSE06": 0.028}}, "structure_in_r²SCAN": {"conventional_cell": {"lengths_A": [5.3026, 5.3026, 39.5268], "angles_deg": [90.0, 90.0, 120.0]}, "primitive_vectors_A": [[2.6513, 1.5307, 13.1756], [-2.6513, 1.5307, 13.1756], [0.0, -3.0615, 13.1756]], "fractional_sites": [["La", 0.3534, 0.3534, 0.3534], ["La", 0.6466, 0.6466, 0.6466], ["La", 0.4497, 0.4497, 0.4497], ["La", 0.5503, 0.5503, 0.5503], ["Rh", 0.0, 0.0, 0.0], ["Rh", 0.1116, 0.1116, 0.1116], ["Rh", 0.8884, 0.8884, 0.8884], ["Rh", 0.2219, 0.2219, 0.2219], ["Rh", 0.7781, 0.7781, 0.7781], ["Rh", 0.0, 0.0, 0.5], ["Rh", 0.5, 0.0, 0.0], ["Rh", 0.0, 0.5, 0.0], ["Rh", 0.8911, 0.3908, 0.8911], ["Rh", 0.8911, 0.8911, 0.3908], ["Rh", 0.3908, 0.8911, 0.8911], ["Rh", 0.1089, 0.6092, 0.1089], ["Rh", 0.6092, 0.1089, 0.1089], ["Rh", 0.1089, 0.1089, 0.6092]]}, "notes_on_the_results": {"doubts": ["In HSE06 the program warned of a possible lower state, with a gap or unpaired spins, though true metals can get that warning too. None was searched for.", "In r²SCAN its bands' parts of the mean Hall coefficient for equal paths nearly cancel, so unequal scattering could change even its sign.", "In r²SCAN its ρλ differs 2-fold between directions, so a polycrystal's Hall coefficient can lie far from this mean."]}, "run_times": ["r²SCAN relaxation of the crystal, with a search for lower electronic states, in our DFT code (18 atoms): 1,765 s on 32 vCPUs (Intel Xeon).", "r²SCAN Fermi sheets at 295 K, with their orbits in a magnetic field, in our DFT code, in which at least one calculation stopped for want of memory, 2 runs: 357 to 542 s each on 16 vCPUs (Intel Xeon).", "r²SCAN Fermi sheets at 295 K, with their orbits in a magnetic field, in our DFT code (18 atoms): 266 s on 32 vCPUs (AMD EPYC).", "r²SCAN Fermi sheets at 0 K, with their orbits in a magnetic field, in our DFT code, 2 runs (18 atoms): 254 to 279 s each on 16 vCPUs (AMD EPYC, Intel Xeon).", "PBEsol Fermi sheets at 295 K, with their orbits in a magnetic field, in our DFT code, in which at least one calculation stopped for want of memory, 2 runs: 206 to 1,036 s each on 16 vCPUs (AMD EPYC, Intel Xeon).", "PBEsol Fermi sheets at 295 K, with their orbits in a magnetic field, in our DFT code (18 atoms): 304 s on 32 vCPUs (Intel Xeon).", "LAK Fermi sheets at 295 K, with their orbits in a magnetic field, in our DFT code, in which at least one calculation stopped for want of memory, 2 runs: 252 to 764 s each on 16 vCPUs (AMD EPYC, Intel Xeon).", "LAK Fermi sheets at 295 K, with their orbits in a magnetic field, in our DFT code (18 atoms): 355 s on 32 vCPUs (Intel Xeon).", "HSE06 Fermi sheets at 295 K, with their orbits in a magnetic field, in our DFT code, in which at least one calculation stopped for want of memory: 574 s on 16 vCPUs (AMD EPYC).", "HSE06 Fermi sheets at 295 K, with their orbits in a magnetic field, in our DFT code (18 atoms): 432 s on 16 vCPUs (AMD EPYC).", "r²SCAN with spin–orbit coupling Fermi sheets at 295 K, with their orbits in a magnetic field, in our DFT code, in which at least one calculation stopped for want of memory, 2 runs: 376 to 830 s each on 16 vCPUs (AMD EPYC, Intel Xeon).", "r²SCAN with spin–orbit coupling Fermi sheets at 295 K, with their orbits in a magnetic field, in our DFT code (18 atoms): 286 s on 32 vCPUs (AMD EPYC).", "r²SCAN Fermi sheets at 295 K, for the sum over their triangles, in our DFT code, in which at least one calculation stopped for want of memory: 259 s on 16 vCPUs (AMD EPYC).", "r²SCAN Fermi sheets at 295 K, for the sum over their triangles, in our DFT code, in which at least one calculation stopped for want of memory: 354 s on 32 vCPUs (Intel Xeon).", "r²SCAN Fermi sheets at 295 K, for the sum over their triangles, in our DFT code (18 atoms): 2,521 s on 32 vCPUs (AMD EPYC).", "PBEsol Fermi sheets at 295 K, for the sum over their triangles, in our DFT code, in which at least one calculation stopped for want of memory: 420 s on 16 vCPUs (AMD EPYC).", "PBEsol Fermi sheets at 295 K, for the sum over their triangles, in our DFT code, in which at least one calculation stopped for want of memory: 154 s on 32 vCPUs (AMD EPYC).", "PBEsol Fermi sheets at 295 K, for the sum over their triangles, in our DFT code (18 atoms): 1,825 s on 32 vCPUs (AMD EPYC).", "LAK Fermi sheets at 295 K, for the sum over their triangles, in our DFT code, in which at least one calculation stopped for want of memory: 301 s on 16 vCPUs (AMD EPYC).", "LAK Fermi sheets at 295 K, for the sum over their triangles, in our DFT code, in which at least one calculation stopped for want of memory: 794 s on 32 vCPUs (Intel Xeon).", "LAK Fermi sheets at 295 K, for the sum over their triangles, in our DFT code (18 atoms): 2,010 s on 32 vCPUs (AMD EPYC).", "HSE06 Fermi sheets at 295 K, for the sum over their triangles, in our DFT code, in which at least one calculation stopped for want of memory: 451 s on 16 vCPUs (AMD EPYC).", "HSE06 Fermi sheets at 295 K, for the sum over their triangles, in our DFT code (18 atoms): 4,539 s on 32 vCPUs (AMD EPYC).", "r²SCAN with spin–orbit coupling Fermi sheets at 295 K, for the sum over their triangles, in our DFT code, in which at least one calculation stopped for want of memory: 420 s on 16 vCPUs (Intel Xeon).", "r²SCAN with spin–orbit coupling Fermi sheets at 295 K, for the sum over their triangles, in our DFT code, in which at least one calculation stopped for want of memory: 1,696 s on 32 vCPUs (Intel Xeon).", "r²SCAN with spin–orbit coupling Fermi sheets at 295 K, for the sum over their triangles, in our DFT code (18 atoms): 4,342 s on 32 vCPUs (AMD EPYC)."]}